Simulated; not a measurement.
{"formula": "MoH5C9O3F3", "space_group": "P1", "property": "effective masses", "method": {"name": "r²SCAN+rVV10 without spin–orbit coupling or phonons, as the bare bands' conductivity masses, averaged over each edge's carriers at 300 K", "program": "The DFT code and BoltzTraP2 26.3.1"}, "notes": ["A carrier's mass is the harmonic mean over directions.", "The distance to the next band is the least at one k-point, among the states within 0.1 eV of the edge.", "A density-of-states mass gives the effective density of states at 300 K, and can lie under the conductivity mass where a band isn't parabolic.", "Values are capped at 50 mₑ. A heavier mass is only rough, and the interpolation's noise can make it far too light.", "Coordinates of k are in the reciprocal axes of the conventional cell.", "The remaining notes are on the crystal's structure and ground state.", "In a crystal of molecules, the gap in r²SCAN+rVV10 was typically 35 to 45% narrower than by G₀W₀ in our tests."], "structure": {"cell": {"a": 6.315, "b": 6.417, "c": 6.715, "alpha": 107.56, "beta": 97.57, "gamma": 106.9}, "sites": [["Mo", "1a", 0.0034, 0.0071, 0.0001], ["H", "1a", 0.1119, 0.399, 0.8274], ["H", "1a", 0.192, 0.7201, 0.6596], ["H", "1a", 0.4182, 0.1841, 0.8389], ["H", "1a", 0.6951, 0.0669, 0.6414], ["H", "1a", 0.7459, 0.6505, 0.5437], ["C", "1a", 0.0737, 0.213, 0.7702], ["C", "1a", 0.1166, 0.8539, 0.6823], ["C", "1a", 0.1522, 0.8496, 0.1566], ["C", "1a", 0.2176, 0.2667, 0.26], ["C", "1a", 0.2364, 0.0985, 0.7761], ["C", "1a", 0.7157, 0.6894, 0.9744], ["C", "1a", 0.8032, 0.1339, 0.1675], ["C", "1a", 0.8542, 0.0381, 0.6732], ["C", "1a", 0.8815, 0.8175, 0.6192], ["O", "1a", 0.245, 0.7585, 0.2412], ["O", "1a", 0.3355, 0.4108, 0.4162], ["O", "1a", 0.6895, 0.2121, 0.2639], ["F", "1a", 0.5092, 0.6799, 0.8705], ["F", "1a", 0.679, 0.6567, 0.1591], ["F", "1a", 0.7394, 0.4851, 0.8537]], "relaxed_in": "r²SCAN+rVV10", "starting_structure": "a measured one from the Crystallography Open Database"}, "values": {"electron_mass_mₑ": 24, "electron_masses_by_direction_mₑ": {"at 24° from the normal to the ac plane": 13, "at 19° from [01−1]": 33, "at 15° from [1−1−1]": "over 50"}, "electron_density_of_states_mass_mₑ": 15, "effective_density_of_conduction_states_at_300_K_per_cm3": 1.5e+21, "conduction_bottom_at": "zone-boundary point k = (0, 0.5, 0)", "distance_to_the_next_conduction_band_eV": 0.25, "hole_mass_mₑ": 40, "hole_masses_by_direction_mₑ": {"at 2° from c": 20, "at 10° from a": 46, "at 3° from the normal to the ac plane": "over 50"}, "hole_density_of_states_mass_mₑ": 18, "effective_density_of_valence_states_at_300_K_per_cm3": 2e+21, "valence_top_at": "zone-boundary point k = (0, 0.5, 0)", "distance_to_the_next_valence_band_eV": 0.17}, "ground_state": {"method": "r²SCAN+rVV10", "program": "dft", "energy_above_hull_meV_per_atom": 400, "magnetic_order": "none"}, "notes_on_the_results": {"notes": ["Electrons, whose edge lies at the zone-boundary point k = (0, 0.5, 0): 12.6 mₑ at 24° from the normal to the ac plane, 33.4 at 19° from [01−1] and 65 at 15° from [1−1−1], with a harmonic mean of 24.0. Their density-of-states mass, with all bands and valleys, is 15.2 mₑ. At the edge's own wavevector, the next band lies 0.32 eV higher. Among the states within 0.1 eV of the edge, that vertical distance falls to about 0.25 eV.", "Holes, whose edge lies at the zone-boundary point k = (0, 0.5, 0): 19.7 mₑ at 2° from c, 45.8 at 10° from a and 360 at 3° from the normal to the ac plane, with a harmonic mean of 39.8. Their density-of-states mass, with all bands and valleys, is 18.2 mₑ. At the edge's own wavevector, the next band lies 0.30 eV lower. Among the states within 0.1 eV of the edge, that vertical distance falls to about 0.17 eV."], "on_the_method": {"known_error": "We have no test on crystals of molecules or on bands as narrow as its electrons' and holes', whose masses depend strongly on the functional, and whose real carriers often hop as small polarons."}}, "run_times": {"this_property": ["r²SCAN+rVV10 single point with band energies, 4 runs (21 atoms, 48 k-points): from 8 s (bands at 122 k-points) to 28 s (bands at 320 k-points) on 16 vCPUs, summing to 66 s.", "BoltzTraP2, band interpolation and Boltzmann transport (21 atoms, 4 bands, 136 irreducible k-points): 4 s on 4 vCPUs (Intel Xeon).", "Together these used 18 vCPU-minutes."]}}